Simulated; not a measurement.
{"material": "ZrRu on Cd₂SeTe(110)", "family": "metallic compounds on III–V and II–VI semiconductors", "design": {"semiconductor": "Cd2SeTe", "face": "(110)", "contact": "ZrRu"}, "name": "ZrRu on Cd₂SeTe(110)", "semiconductor": "Cd2SeTe", "semiconductor_face": "(110)", "contact": "ZrRu", "contact_structure": "relaxed from COD 1539013", "contact_space_group": "Pm-3m", "spin": "none, so any magnetic order is left out", "terminating_element": null, "segregated_element": null, "method": "Periodic cells of alternating semiconductor and contact, each with two interfaces and its own orientation of the contact, which takes the strain. The learned potential PET-MAD chose each cell's endings and arrangement. Our DFT code then relaxed all but the semiconductor's middle in r²SCAN (PAW, 480 eV). A barrier joins r²SCAN's Fermi level to the bulk's HSE06 band edges through the electrostatic potential in that middle, with spin–orbit coupling in the valence edge. It and the interface energy are means of the cell's two interfaces. The interface energy is against the bulk semiconductor and the strained contact, whose strain energy is the learned potential's, at the chemical potentials given, which are in the middle of any range that is left free, and against the pure element for any added atoms. That with no reservoir has each cell at the potentials that favour it least, of those that the two crystals allow with the difference between the two mixed elements held as given. A relaxation has settled once its forces are under 0.12 eV/Å and the next step promises under 0.03 eV, or once they are under 0.35 eV/Å and two steps have gained under 0.03 eV.", "check_against_measurements": {"summary": "This method failed its comparison with measurements on such contacts. Against 47 published barriers of cleanly laid contacts on III–V crystals, nearly all pure metals and two on an antimony-covered face, it was 0.30 eV off (root mean square), and 0.19 eV too low on average. The difference between two contacts on one crystal was 0.22 eV off, which is worse than the 0.17 eV of predicting none, though the difference between two semiconductors under one metal did beat that. These compounds, the ordered alloys and interface energies are unchecked. So these values are this method's, and aren't known to be a real contact's.", "properties": {}}, "notes": ["every interface is clean and at 0 K; the search lets the outer 3 to 4 Å of each crystal mix, which for a reactive metal can take up most or all of the contact, as that may be only 11 Å thick", "the search is short and can miss the lowest arrangement, and the barriers have no image lowering or band bending", "the k-mesh is shifted to leave out the zone's centre, so states at a band's very edge aren't sampled; a negative barrier means that the Fermi level lies in the band, and its size is rough", "VASP supplied the band edges' small steps from the k-mesh to the true extrema, and the spin–orbit shift", "the two mixed elements' chemical potentials differ as the energies of formation of CdSe and CdTe do, or as nearly as the contact allows", "Cd₂SeTe is an ordered crystal, which stands for the alloy with equal parts", "a parent compound's calculated gap is 0.2 to 0.4 eV too narrow, so this crystal's is probably narrower than the real alloy's", "the comparison with measurements above has no II–VI crystal; in a separate one, electron barriers on ZnS, ZnTe and CdTe were nearly 0.4 eV too low"], "caution": "Some of these results are doubtful; see the notes after them.", "electron_barrier_eV": -0.42, "hole_barrier_eV": 1.52, "hse06_band_gap_eV": 1.1, "interface_energy_J_per_m2": 0.6, "interface_energy_with_no_reservoir_J_per_m2": 1.21, "values_are": "means over the cells", "cells_without_a_result": 0, "barrier_standard_error_eV": 0.13, "barrier_standard_error_is": "from the difference between a cell's two interfaces", "chemical_potentials_against_the_elements_eV": {"Cd": -0.55, "Se": -0.95, "Te": -0.55, "Zr": -0.73, "Ru": -0.73}, "cells": [{"contact_face": "(100)", "contact_strains_percent": [3.6, -3.0], "area_angstrom2": 85.4, "formula": "Cd28Ru32Se19Te15Zr39", "electron_barrier_eV": -0.44, "hole_barrier_eV": 1.53, "interface_energy_J_per_m2": 0.4, "rough_electron_barriers_at_the_semiconductors_upper_and_lower_faces_from_the_field_in_its_middle_eV": [-0.53, -0.35], "k_mesh": [4, 2, 1], "largest_force_eV_per_angstrom": 0.108, "relaxation_settled": true, "thickest_mixed_layer_angstrom": 0.2, "contact_atoms": 71, "contact_atoms_over_3.6_angstrom_from_the_semiconductors": 46, "structure_from_the_learned_potential": {"lattice_angstrom": [[0.0, 6.324, 0.0], [-13.502, 0.0, 0.0], [-6.639, 0.274, 36.912]], "species": ["Zr", "Zr", "Zr", "Zr", "Zr", "Zr", "Zr", "Zr", "Ru", "Ru", "Ru", "Ru", "Ru", "Ru", "Ru", "Ru", "Zr", "Zr", "Zr", "Zr", "Zr", "Zr", "Zr", "Zr", "Se", "Se", "Se", "Cd", "Te", "Te", "Te", "Cd", "Cd", "Se", "Cd", "Se", "Cd", "Se", "Cd", "Cd", "Te", "Cd", "Te", "Cd", "Te", "Se", "Cd", "Se", "Cd", "Se", "Cd", "Cd", "Te", "Cd", "Te", "Cd", "Te", "Se", "Cd", "Se", "Cd", "Se", "Cd", "Cd", "Te", "Cd", "Te", "Cd", "Te", "Se", "Cd", "Se", "Cd", "Se", "Cd", "Cd", "Cd", "Cd", "Te", "Te", "Te", "Se", "Se", "Se", "Se", "Zr", "Zr", "Zr", "Zr", "Zr", "Zr", "Zr", "Cd", "Ru", "Ru", "Ru", "Ru", "Ru", "Ru", "Ru", "Ru", "Zr", "Zr", "Zr", "Zr", "Zr", "Zr", "Zr", "Zr", "Ru", "Ru", "Ru", "Ru", "Ru", "Ru", "Ru", "Ru", "Zr", "Zr", "Zr", "Zr", "Zr", "Zr", "Zr", "Zr", "Ru", "Ru", "Ru", "Ru", "Ru", "Ru", "Ru", "Ru"], "cartesian_positions_angstrom": [[-3.456, -0.143, -14.997], [-0.065, 6.163, -15.08], [-3.446, 3.017, -14.989], [-0.054, 2.998, -14.997], [-10.176, 6.19, -15.048], [-6.822, -0.136, -15.0], [-6.81, 3.024, -15.007], [-10.167, 3.029, -15.012], [-5.158, 4.608, -13.319], [-1.788, 1.438, -13.36], [-8.487, 4.619, -13.376], [-1.8, 4.578, -13.349], [-5.182, 1.448, -13.291], [-8.496, 1.465, -13.356], [-11.818, 1.462, -13.383], [-11.811, 4.59, -13.371], [-0.05, -0.122, -11.94], [-3.479, -0.052, -11.699], [0.002, 2.862, -11.7], [-3.472, 2.98, -11.682], [-10.188, 6.341, -11.747], [-6.989, -0.136, -11.688], [-10.034, 3.093, -11.662], [-6.845, 2.952, -11.699], [-1.693, 4.628, -10.526], [-11.866, 4.657, -10.505], [-5.229, 4.629, -10.336], [-8.806, 5.331, -9.211], [-2.841, 1.623, -9.044], [-7.094, 1.568, -9.056], [-10.616, 1.595, -9.073], [-13.452, 0.811, -9.07], [-4.922, 0.108, -8.11], [-9.049, 4.681, -6.681], [-11.366, 3.304, -6.75], [-4.534, 4.501, -6.494], [-6.876, 3.224, -6.706], [0.013, 4.959, -6.956], [-2.082, 3.352, -6.717], [-9.002, 6.213, -4.5], [-11.252, 1.58, -4.5], [-4.501, 6.213, -4.5], [-6.751, 1.58, -4.5], [0.0, 6.213, -4.5], [-2.25, 1.58, -4.5], [-9.002, 4.744, -2.25], [-11.252, 3.273, -2.25], [-4.501, 4.744, -2.25], [-6.751, 3.273, -2.25], [0.0, 4.744, -2.25], [-2.25, 3.273, -2.25], [-9.002, 6.213, 0.0], [-11.252, 1.58, 0.0], [-4.501, 6.213, 0.0], [-6.751, 1.58, 0.0], [0.0, 6.213, 0.0], [-2.25, 1.58, 0.0], [-9.002, 4.744, 2.25], [-11.252, 3.273, 2.25], [-4.501, 4.744, 2.25], [-6.751, 3.273, 2.25], [0.0, 4.744, 2.25], [-2.25, 3.273, 2.25], [-9.002, 6.213, 4.5], [-11.252, 1.58, 4.5], [-4.501, 6.213, 4.5], [-6.751, 1.58, 4.5], [0.0, 6.213, 4.5], [-2.25, 1.58, 4.5], [-9.005, 4.682, 6.67], [-11.266, 3.238, 6.781], [-4.516, 4.56, 6.587], [-6.792, 3.214, 6.753], [0.01, 4.73, 6.737], [-2.204, 3.194, 6.858], [-9.009, 0.143, 8.536], [-4.686, -0.041, 8.47], [0.01, 0.066, 8.807], [-2.512, 1.49, 9.212], [-6.764, 1.73, 9.25], [-11.113, 1.799, 9.301], [-1.655, 4.475, 10.278], [-11.943, 4.929, 10.706], [-8.497, 4.874, 10.758], [-4.973, 4.796, 10.799], [-3.272, 3.044, 11.996], [-6.754, 3.194, 12.053], [-2.97, -0.101, 12.031], [-10.237, 3.264, 12.101], [-6.674, 0.162, 12.072], [-10.235, 0.198, 12.136], [-0.097, 3.409, 12.249], [0.06, 0.248, 12.306], [-5.014, 1.652, 13.654], [-4.984, 4.814, 13.66], [-8.387, 4.87, 13.695], [-8.402, 1.708, 13.677], [-1.695, 1.713, 13.776], [-11.72, 1.778, 13.82], [-11.655, 4.87, 13.849], [-1.69, 4.809, 13.884], [-6.676, 0.11, 15.337], [0.064, 0.142, 15.384], [-6.698, 3.275, 15.356], [-3.327, 0.099, 15.353], [-3.351, 3.246, 15.373], [-10.061, 3.304, 15.418], [-10.048, 0.147, 15.409], [0.051, 3.293, 15.455], [-11.762, 1.714, 17.054], [-8.372, 1.703, 17.005], [-5.017, 1.685, 16.984], [-1.633, 1.698, 17.026], [-11.766, 4.88, 17.056], [-8.377, 4.869, 17.016], [-5.014, 4.852, 16.991], [-1.632, 4.865, 17.048], [-10.071, 0.131, 18.658], [-6.693, 0.122, 18.605], [-3.317, 0.123, 18.618], [0.054, 0.132, 18.659], [-10.07, 3.288, 18.67], [-6.696, 3.28, 18.636], [-3.322, 3.282, 18.64], [0.051, 3.291, 18.673], [-11.763, 1.71, 20.313], [-8.388, 1.702, 20.283], [-5.013, 1.704, 20.261], [-1.636, 1.713, 20.281], [-11.765, 4.874, 20.313], [-8.389, 4.862, 20.295], [-5.012, 4.862, 20.272], [-1.637, 4.875, 20.281]]}, "structure_relaxed_in_r2scan": {"lattice_angstrom": [[0.0, 6.324, 0.0], [-13.502, 0.0, 0.0], [-6.496, 0.197, 36.988]], "species": ["Zr", "Zr", "Zr", "Zr", "Zr", "Zr", "Zr", "Zr", "Ru", "Ru", "Ru", "Ru", "Ru", "Ru", "Ru", "Ru", "Zr", "Zr", "Zr", "Zr", "Zr", "Zr", "Zr", "Zr", "Se", "Se", "Se", "Cd", "Te", "Te", "Te", "Cd", "Cd", "Se", "Cd", "Se", "Cd", "Se", "Cd", "Cd", "Te", "Cd", "Te", "Cd", "Te", "Se", "Cd", "Se", "Cd", "Se", "Cd", "Cd", "Te", "Cd", "Te", "Cd", "Te", "Se", "Cd", "Se", "Cd", "Se", "Cd", "Cd", "Te", "Cd", "Te", "Cd", "Te", "Se", "Cd", "Se", "Cd", "Se", "Cd", "Cd", "Cd", "Cd", "Te", "Te", "Te", "Se", "Se", "Se", "Se", "Zr", "Zr", "Zr", "Zr", "Zr", "Zr", "Zr", "Cd", "Ru", "Ru", "Ru", "Ru", "Ru", "Ru", "Ru", "Ru", "Zr", "Zr", "Zr", "Zr", "Zr", "Zr", "Zr", "Zr", "Ru", "Ru", "Ru", "Ru", "Ru", "Ru", "Ru", "Ru", "Zr", "Zr", "Zr", "Zr", "Zr", "Zr", "Zr", "Zr", "Ru", "Ru", "Ru", "Ru", "Ru", "Ru", "Ru", "Ru"], "cartesian_positions_angstrom": [[-3.512, -0.215, -15.032], [-0.141, 6.098, -15.108], [-3.513, 2.94, -15.01], [-0.139, 2.931, -15.02], [-10.246, 6.116, -15.062], [-6.879, -0.2, -15.023], [-6.879, 2.957, -15.013], [-10.246, 2.954, -15.034], [-5.185, 4.539, -13.441], [-1.827, 1.358, -13.43], [-8.564, 4.552, -13.421], [-1.84, 4.492, -13.423], [-5.227, 1.381, -13.381], [-8.562, 1.393, -13.397], [-11.921, 1.367, -13.444], [-11.93, 4.502, -13.452], [-0.135, -0.218, -11.993], [-3.672, -0.209, -11.771], [-0.06, 2.753, -11.703], [-3.611, 2.911, -11.724], [-10.179, 6.19, -11.827], [-6.946, -0.166, -11.727], [-10.162, 2.942, -11.753], [-6.901, 2.989, -11.725], [-1.783, 4.552, -10.606], [-11.922, 4.612, -10.538], [-5.327, 4.559, -10.113], [-8.734, 5.052, -9.37], [-2.869, 1.59, -9.04], [-7.257, 1.503, -9.077], [-10.858, 1.516, -9.177], [-13.607, 0.493, -8.999], [-5.013, 0.114, -8.117], [-9.032, 4.71, -6.716], [-11.271, 3.252, -6.844], [-4.559, 4.511, -6.438], [-6.876, 3.193, -6.775], [0.011, 4.864, -6.877], [-2.164, 3.319, -6.798], [-9.002, 6.213, -4.5], [-11.252, 1.58, -4.5], [-4.501, 6.213, -4.5], [-6.751, 1.58, -4.5], [0.0, 6.213, -4.5], [-2.25, 1.58, -4.5], [-9.002, 4.744, -2.25], [-11.252, 3.273, -2.25], [-4.501, 4.744, -2.25], [-6.751, 3.273, -2.25], [0.0, 4.744, -2.25], [-2.25, 3.273, -2.25], [-9.002, 6.213, 0.0], [-11.252, 1.58, 0.0], [-4.501, 6.213, 0.0], [-6.751, 1.58, 0.0], [0.0, 6.213, 0.0], [-2.25, 1.58, 0.0], [-9.002, 4.744, 2.25], [-11.252, 3.273, 2.25], [-4.501, 4.744, 2.25], [-6.751, 3.273, 2.25], [0.0, 4.744, 2.25], [-2.25, 3.273, 2.25], [-9.002, 6.213, 4.5], [-11.252, 1.58, 4.5], [-4.501, 6.213, 4.5], [-6.751, 1.58, 4.5], [0.0, 6.213, 4.5], [-2.25, 1.58, 4.5], [-8.989, 4.564, 6.526], [-11.279, 3.199, 6.864], [-4.519, 4.631, 6.656], [-6.739, 3.161, 6.857], [-0.019, 4.671, 6.666], [-2.259, 3.182, 6.896], [-8.977, -0.021, 8.447], [-4.575, 0.003, 8.621], [0.03, -0.058, 8.788], [-2.394, 1.579, 9.282], [-6.776, 1.624, 9.28], [-11.099, 1.604, 9.208], [-1.513, 4.645, 10.523], [-11.809, 4.691, 10.587], [-8.434, 4.732, 10.559], [-4.931, 4.707, 10.958], [-3.127, 3.057, 12.154], [-6.784, 3.087, 12.138], [-3.003, -0.057, 12.194], [-10.11, 3.112, 12.129], [-6.803, -0.017, 12.177], [-10.206, -0.077, 12.184], [0.128, 3.263, 12.297], [0.138, 0.075, 12.324], [-4.94, 1.553, 13.772], [-4.947, 4.721, 13.776], [-8.284, 4.713, 13.851], [-8.355, 1.551, 13.77], [-1.606, 1.597, 13.858], [-11.636, 1.602, 13.871], [-11.587, 4.696, 13.944], [-1.664, 4.688, 13.928], [-6.619, -0.006, 15.412], [0.135, -0.005, 15.422], [-6.619, 3.141, 15.413], [-3.274, -0.007, 15.447], [-3.286, 3.141, 15.457], [-9.977, 3.144, 15.482], [-9.982, -0.008, 15.469], [0.126, 3.155, 15.508], [-11.691, 1.564, 17.104], [-8.304, 1.566, 17.076], [-4.95, 1.566, 17.068], [-1.571, 1.564, 17.087], [-11.696, 4.733, 17.115], [-8.313, 4.724, 17.096], [-4.948, 4.726, 17.062], [-1.568, 4.734, 17.1], [-10.015, -0.016, 18.711], [-6.636, -0.016, 18.674], [-3.247, -0.012, 18.691], [0.119, -0.013, 18.701], [-10.013, 3.142, 18.724], [-6.634, 3.141, 18.697], [-3.248, 3.145, 18.705], [0.12, 3.147, 18.729], [-11.692, 1.569, 20.338], [-8.321, 1.565, 20.316], [-4.94, 1.569, 20.307], [-1.566, 1.571, 20.325], [-11.693, 4.73, 20.326], [-8.316, 4.722, 20.334], [-4.943, 4.724, 20.31], [-1.567, 4.733, 20.322]]}}, {"contact_face": "(110)", "contact_strains_percent": [-2.4, -3.0], "area_angstrom2": 56.9, "formula": "Cd19Ru19Se13Te10Zr23", "electron_barrier_eV": -0.31, "hole_barrier_eV": 1.41, "interface_energy_J_per_m2": 0.62, "rough_electron_barriers_at_the_semiconductors_upper_and_lower_faces_from_the_field_in_its_middle_eV": [-0.57, -0.05], "k_mesh": [4, 4, 1], "largest_force_eV_per_angstrom": 0.106, "relaxation_settled": true, "thickest_mixed_layer_angstrom": 0.2, "contact_atoms": 42, "contact_atoms_over_3.6_angstrom_from_the_semiconductors": 27, "structure_from_the_learned_potential": {"lattice_angstrom": [[4.501, 6.324, 0.0], [-4.501, 6.324, 0.0], [1.683, -2.715, 36.071]], "species": ["Zr", "Zr", "Ru", "Ru", "Ru", "Ru", "Zr", "Zr", "Ru", "Cd", "Zr", "Zr", "Zr", "Se", "Se", "Se", "Te", "Te", "Cd", "Cd", "Se", "Cd", "Se", "Cd", "Cd", "Te", "Cd", "Te", "Se", "Cd", "Se", "Cd", "Cd", "Te", "Cd", "Te", "Se", "Cd", "Se", "Cd", "Cd", "Te", "Cd", "Te", "Se", "Cd", "Se", "Cd", "Cd", "Cd", "Te", "Te", "Se", "Se", "Zr", "Zr", "Zr", "Zr", "Ru", "Ru", "Zr", "Ru", "Ru", "Ru", "Zr", "Ru", "Zr", "Zr", "Ru", "Ru", "Ru", "Ru", "Zr", "Zr", "Zr", "Zr", "Ru", "Ru", "Ru", "Ru", "Zr", "Zr", "Zr", "Zr"], "cartesian_positions_angstrom": [[0.147, 2.227, -14.599], [0.09, 5.346, -14.545], [-2.136, 7.038, -14.658], [2.409, 6.976, -14.611], [-2.109, 3.811, -14.619], [2.386, 3.861, -14.572], [0.159, 11.687, -14.272], [0.17, 8.519, -14.401], [0.01, 0.967, -12.322], [-1.914, 5.997, -12.199], [2.012, 6.212, -12.143], [-2.34, 9.177, -12.146], [-1.69, 2.913, -12.089], [0.268, 8.218, -11.751], [-0.395, 11.266, -11.141], [0.153, 4.572, -10.902], [-2.353, 7.918, -9.245], [2.386, 8.079, -9.078], [4.459, 6.226, -8.742], [0.054, 6.499, -8.745], [-0.025, 10.967, -6.682], [2.208, 3.168, -6.833], [0.037, 4.766, -6.747], [-2.202, 3.302, -6.704], [0.0, 12.537, -4.5], [-2.25, 7.905, -4.5], [0.0, 6.213, -4.5], [2.25, 7.905, -4.5], [0.0, 11.068, -2.25], [2.25, 3.273, -2.25], [0.0, 4.744, -2.25], [-2.25, 3.273, -2.25], [0.0, 12.537, 0.0], [-2.25, 7.905, 0.0], [0.0, 6.213, 0.0], [2.25, 7.905, 0.0], [0.0, 11.068, 2.25], [2.25, 3.273, 2.25], [0.0, 4.744, 2.25], [-2.25, 3.273, 2.25], [0.0, 12.537, 4.5], [-2.25, 7.905, 4.5], [0.0, 6.213, 4.5], [2.25, 7.905, 4.5], [0.022, 10.967, 6.608], [2.219, 3.272, 6.743], [-0.051, 4.704, 6.762], [-2.269, 3.137, 6.844], [-4.233, 6.352, 8.568], [0.013, 6.441, 8.72], [2.461, 7.782, 9.283], [-2.19, 8.133, 9.275], [0.57, 10.593, 10.198], [-0.309, 4.922, 11.049], [-2.793, 6.134, 11.921], [2.216, 9.401, 11.992], [1.572, 3.045, 12.063], [1.961, 6.183, 11.999], [-0.632, 10.792, 12.32], [-0.373, 1.248, 12.403], [-0.424, 8.978, 14.252], [-2.685, 4.303, 14.398], [1.809, 7.451, 14.405], [-2.644, 7.453, 14.405], [-0.424, 5.806, 14.252], [1.81, 4.291, 14.499], [4.071, 5.874, 14.494], [-0.421, 2.702, 14.562], [-0.434, 1.125, 16.826], [-0.426, 4.289, 16.797], [-0.421, 7.425, 16.727], [-0.425, 10.589, 16.804], [1.772, 9.018, 16.795], [-2.642, 5.854, 16.763], [1.876, 2.685, 16.818], [1.794, 5.856, 16.782], [1.812, 7.43, 19.189], [-2.679, 4.268, 19.146], [-2.665, 7.46, 19.14], [1.834, 4.264, 19.197], [-0.383, 9.011, 19.203], [4.059, 5.862, 19.143], [-0.476, 2.692, 19.181], [-0.4, 5.859, 19.152]]}, "structure_relaxed_in_r2scan": {"lattice_angstrom": [[4.501, 6.324, 0.0], [-4.501, 6.324, 0.0], [1.768, -2.65, 36.157]], "species": ["Zr", "Zr", "Ru", "Ru", "Ru", "Ru", "Zr", "Zr", "Ru", "Cd", "Zr", "Zr", "Zr", "Se", "Se", "Se", "Te", "Te", "Cd", "Cd", "Se", "Cd", "Se", "Cd", "Cd", "Te", "Cd", "Te", "Se", "Cd", "Se", "Cd", "Cd", "Te", "Cd", "Te", "Se", "Cd", "Se", "Cd", "Cd", "Te", "Cd", "Te", "Se", "Cd", "Se", "Cd", "Cd", "Cd", "Te", "Te", "Se", "Se", "Zr", "Zr", "Zr", "Zr", "Ru", "Ru", "Zr", "Ru", "Ru", "Ru", "Zr", "Ru", "Zr", "Zr", "Ru", "Ru", "Ru", "Ru", "Zr", "Zr", "Zr", "Zr", "Ru", "Ru", "Ru", "Ru", "Zr", "Zr", "Zr", "Zr"], "cartesian_positions_angstrom": [[0.122, 2.21, -14.705], [0.031, 5.333, -14.67], [-2.138, 7.015, -14.772], [2.341, 6.938, -14.727], [-2.144, 3.78, -14.7], [2.345, 3.83, -14.61], [0.11, 11.655, -14.447], [0.143, 8.481, -14.458], [-0.06, 0.828, -12.475], [-2.064, 5.832, -12.339], [1.947, 5.995, -12.265], [-2.353, 8.993, -12.218], [-1.667, 2.794, -12.137], [0.298, 8.104, -11.818], [-0.455, 11.238, -11.084], [0.14, 4.449, -10.913], [-2.263, 7.908, -9.188], [2.354, 8.098, -9.075], [4.47, 6.285, -8.764], [0.093, 6.418, -8.752], [0.004, 11.009, -6.664], [2.275, 3.176, -6.857], [0.074, 4.737, -6.695], [-2.193, 3.311, -6.739], [0.0, 12.537, -4.5], [-2.25, 7.905, -4.5], [0.0, 6.213, -4.5], [2.25, 7.905, -4.5], [0.0, 11.068, -2.25], [2.25, 3.273, -2.25], [0.0, 4.744, -2.25], [-2.25, 3.273, -2.25], [0.0, 12.537, 0.0], [-2.25, 7.905, 0.0], [0.0, 6.213, 0.0], [2.25, 7.905, 0.0], [0.0, 11.068, 2.25], [2.25, 3.273, 2.25], [0.0, 4.744, 2.25], [-2.25, 3.273, 2.25], [0.0, 12.537, 4.5], [-2.25, 7.905, 4.5], [0.0, 6.213, 4.5], [2.25, 7.905, 4.5], [-0.009, 10.979, 6.601], [2.201, 3.263, 6.791], [-0.094, 4.66, 6.698], [-2.331, 3.112, 6.882], [-4.329, 6.34, 8.638], [-0.087, 6.364, 8.698], [2.336, 7.747, 9.252], [-2.243, 8.12, 9.28], [0.579, 10.568, 10.22], [-0.315, 4.952, 11.076], [-2.781, 6.064, 11.949], [2.248, 9.365, 11.985], [1.598, 3.017, 12.07], [1.978, 6.16, 12.009], [-0.712, 10.753, 12.293], [-0.34, 1.247, 12.435], [-0.382, 9.004, 14.262], [-2.621, 4.335, 14.419], [1.832, 7.492, 14.415], [-2.592, 7.481, 14.413], [-0.387, 5.865, 14.263], [1.832, 4.337, 14.505], [4.12, 5.887, 14.488], [-0.385, 2.761, 14.55], [-0.393, 1.153, 16.833], [-0.384, 4.318, 16.815], [-0.383, 7.452, 16.736], [-0.385, 10.629, 16.798], [1.816, 9.043, 16.783], [-2.609, 5.885, 16.78], [1.91, 2.714, 16.79], [1.843, 5.885, 16.783], [1.854, 7.469, 19.184], [-2.636, 4.308, 19.136], [-2.633, 7.487, 19.128], [1.865, 4.29, 19.169], [-0.356, 9.044, 19.187], [4.089, 5.879, 19.153], [-0.424, 2.721, 19.152], [-0.35, 5.896, 19.159]]}}, {"contact_face": "(110)", "contact_strains_percent": [-2.4, -3.0], "area_angstrom2": 85.4, "formula": "Cd31Ru36Se20Te16Zr37", "electron_barrier_eV": -0.52, "hole_barrier_eV": 1.62, "interface_energy_J_per_m2": 0.77, "rough_electron_barriers_at_the_semiconductors_upper_and_lower_faces_from_the_field_in_its_middle_eV": [-0.25, -0.79], "k_mesh": [4, 2, 1], "largest_force_eV_per_angstrom": 0.08, "relaxation_settled": true, "thickest_mixed_layer_angstrom": 0.3, "contact_atoms": 73, "contact_atoms_over_3.6_angstrom_from_the_semiconductors": 50, "structure_from_the_learned_potential": {"lattice_angstrom": [[4.501, 6.324, 0.0], [-9.002, 6.324, 0.0], [6.447, 0.149, 40.065]], "species": ["Zr", "Zr", "Ru", "Ru", "Zr", "Ru", "Ru", "Ru", "Zr", "Ru", "Zr", "Zr", "Ru", "Ru", "Ru", "Ru", "Ru", "Ru", "Zr", "Zr", "Zr", "Zr", "Zr", "Zr", "Se", "Se", "Se", "Se", "Se", "Cd", "Cd", "Cd", "Te", "Te", "Te", "Cd", "Cd", "Cd", "Se", "Cd", "Se", "Cd", "Se", "Cd", "Cd", "Te", "Cd", "Te", "Cd", "Te", "Se", "Cd", "Se", "Cd", "Se", "Cd", "Cd", "Te", "Cd", "Te", "Cd", "Te", "Se", "Cd", "Se", "Cd", "Se", "Cd", "Cd", "Te", "Cd", "Te", "Cd", "Te", "Se", "Cd", "Se", "Cd", "Se", "Cd", "Cd", "Cd", "Te", "Cd", "Te", "Te", "Cd", "Te", "Zr", "Se", "Se", "Se", "Zr", "Zr", "Zr", "Zr", "Zr", "Zr", "Ru", "Ru", "Ru", "Ru", "Ru", "Ru", "Zr", "Ru", "Ru", "Ru", "Ru", "Zr", "Ru", "Zr", "Zr", "Ru", "Zr", "Zr", "Zr", "Zr", "Zr", "Zr", "Zr", "Zr", "Ru", "Ru", "Ru", "Ru", "Ru", "Ru", "Zr", "Zr", "Zr", "Zr", "Zr", "Zr", "Ru", "Ru", "Ru", "Ru", "Ru", "Ru"], "cartesian_positions_angstrom": [[-4.929, 10.238, -16.88], [-6.414, 5.015, -16.854], [-8.693, 6.57, -16.863], [-5.67, 7.591, -16.866], [1.06, 2.843, -16.829], [1.818, 5.509, -16.846], [-4.184, 3.396, -16.819], [-1.183, 4.461, -16.817], [-1.958, 1.827, -16.783], [-2.682, 8.682, -16.822], [-3.403, 6.043, -16.766], [-0.432, 7.092, -16.737], [-6.432, 9.657, -14.752], [-3.459, 10.87, -14.734], [-4.889, 5.464, -14.67], [-0.472, 2.377, -14.668], [1.074, 7.547, -14.572], [-1.935, 6.611, -14.558], [3.356, 5.969, -14.352], [-1.246, 9.294, -14.312], [0.374, 4.909, -14.301], [-4.237, 8.215, -14.25], [-2.685, 3.92, -14.225], [-7.165, 7.074, -14.173], [-0.114, 1.295, -12.402], [-5.175, 6.502, -12.37], [-3.364, 10.079, -12.363], [0.462, 8.848, -12.335], [-1.321, 5.183, -12.245], [-6.423, 9.784, -12.048], [-2.306, 7.608, -11.883], [1.741, 6.481, -11.845], [-6.701, 8.256, -9.314], [-2.262, 1.602, -9.195], [-2.188, 7.896, -9.064], [-4.595, 6.616, -8.594], [0.119, 0.384, -8.537], [0.076, 6.47, -8.326], [-4.535, 4.739, -6.774], [-2.266, 9.598, -6.746], [-4.462, 11.099, -6.766], [2.325, 3.219, -6.791], [-0.017, 4.562, -6.617], [-2.336, 3.188, -6.802], [-4.501, 6.213, -4.5], [-2.25, 7.905, -4.5], [-4.501, 12.537, -4.5], [-6.751, 7.905, -4.5], [0.0, 6.213, -4.5], [2.25, 7.905, -4.5], [-4.501, 4.744, -2.25], [-2.25, 9.598, -2.25], [-4.501, 11.068, -2.25], [2.25, 3.273, -2.25], [0.0, 4.744, -2.25], [-2.25, 3.273, -2.25], [-4.501, 6.213, 0.0], [-2.25, 7.905, 0.0], [-4.501, 12.537, 0.0], [-6.751, 7.905, 0.0], [0.0, 6.213, 0.0], [2.25, 7.905, 0.0], [-4.501, 4.744, 2.25], [-2.25, 9.598, 2.25], [-4.501, 11.068, 2.25], [2.25, 3.273, 2.25], [0.0, 4.744, 2.25], [-2.25, 3.273, 2.25], [-4.501, 6.213, 4.5], [-2.25, 7.905, 4.5], [-4.501, 12.537, 4.5], [-6.751, 7.905, 4.5], [0.0, 6.213, 4.5], [2.25, 7.905, 4.5], [-4.581, 4.802, 6.829], [-2.279, 9.635, 6.709], [-4.47, 11.133, 6.837], [2.388, 3.168, 6.853], [0.049, 4.567, 6.589], [-2.326, 3.34, 6.664], [-0.066, 6.588, 8.18], [-0.005, 0.243, 8.88], [-2.358, 1.708, 8.865], [-4.626, 6.103, 9.183], [-2.375, 7.864, 9.083], [-6.672, 8.129, 9.396], [-1.877, 6.469, 11.437], [-0.762, 3.412, 11.42], [2.12, 4.046, 11.453], [-4.418, 11.618, 11.485], [-4.822, 4.632, 11.514], [1.146, 6.62, 11.712], [-2.969, 4.103, 13.467], [-1.479, 9.337, 13.503], [-7.461, 7.188, 13.475], [-4.452, 8.234, 13.638], [3.04, 6.266, 13.636], [-0.007, 5.171, 13.733], [-5.261, 5.715, 13.846], [2.277, 3.52, 13.866], [-3.733, 10.831, 13.874], [0.753, 7.863, 13.948], [-0.669, 2.459, 13.936], [-2.243, 6.748, 14.022], [-6.734, 5.123, 16.029], [-4.496, 3.578, 16.083], [-5.977, 7.748, 16.079], [0.035, 0.372, 16.085], [1.527, 5.655, 16.107], [-5.211, 10.39, 16.074], [-2.991, 8.826, 16.125], [-2.239, 2.001, 16.093], [-3.741, 6.166, 16.102], [-1.477, 4.596, 16.145], [0.787, 2.98, 16.099], [-0.735, 7.288, 16.124], [-4.483, 8.299, 18.487], [0.026, 5.119, 18.478], [-7.476, 7.216, 18.472], [-1.489, 9.375, 18.485], [-2.975, 4.079, 18.49], [3.02, 6.171, 18.47], [-3.74, 10.931, 18.487], [0.767, 7.771, 18.495], [2.273, 3.532, 18.489], [-5.233, 5.659, 18.486], [-2.234, 6.722, 18.503], [-0.722, 2.479, 18.494], [-3.739, 6.202, 20.864], [0.778, 3.0, 20.872], [-6.74, 5.146, 20.887], [-0.732, 7.244, 20.847], [-2.222, 1.943, 20.862], [-5.235, 10.404, 20.881], [-2.988, 8.832, 20.848], [1.523, 5.644, 20.834], [-5.989, 7.77, 20.852], [-4.486, 3.555, 20.835], [-1.479, 4.595, 20.837], [0.019, 0.378, 20.854]]}, "structure_relaxed_in_r2scan": {"lattice_angstrom": [[4.501, 6.324, 0.0], [-9.002, 6.324, 0.0], [6.458, 0.149, 40.016]], "species": ["Zr", "Zr", "Ru", "Ru", "Zr", "Ru", "Ru", "Ru", "Zr", "Ru", "Zr", "Zr", "Ru", "Ru", "Ru", "Ru", "Ru", "Ru", "Zr", "Zr", "Zr", "Zr", "Zr", "Zr", "Se", "Se", "Se", "Se", "Se", "Cd", "Cd", "Cd", "Te", "Te", "Te", "Cd", "Cd", "Cd", "Se", "Cd", "Se", "Cd", "Se", "Cd", "Cd", "Te", "Cd", "Te", "Cd", "Te", "Se", "Cd", "Se", "Cd", "Se", "Cd", "Cd", "Te", "Cd", "Te", "Cd", "Te", "Se", "Cd", "Se", "Cd", "Se", "Cd", "Cd", "Te", "Cd", "Te", "Cd", "Te", "Se", "Cd", "Se", "Cd", "Se", "Cd", "Cd", "Cd", "Te", "Cd", "Te", "Te", "Cd", "Te", "Zr", "Se", "Se", "Se", "Zr", "Zr", "Zr", "Zr", "Zr", "Zr", "Ru", "Ru", "Ru", "Ru", "Ru", "Ru", "Zr", "Ru", "Ru", "Ru", "Ru", "Zr", "Ru", "Zr", "Zr", "Ru", "Zr", "Zr", "Zr", "Zr", "Zr", "Zr", "Zr", "Zr", "Ru", "Ru", "Ru", "Ru", "Ru", "Ru", "Zr", "Zr", "Zr", "Zr", "Zr", "Zr", "Ru", "Ru", "Ru", "Ru", "Ru", "Ru"], "cartesian_positions_angstrom": [[-4.936, 10.232, -16.862], [-6.425, 5.018, -16.814], [-8.696, 6.551, -16.871], [-5.674, 7.608, -16.858], [1.058, 2.825, -16.816], [1.809, 5.506, -16.866], [-4.192, 3.411, -16.823], [-1.18, 4.452, -16.832], [-1.96, 1.822, -16.787], [-2.682, 8.686, -16.836], [-3.412, 6.053, -16.758], [-0.441, 7.101, -16.752], [-6.444, 9.723, -14.742], [-3.478, 10.87, -14.731], [-4.882, 5.456, -14.663], [-0.492, 2.405, -14.677], [1.074, 7.525, -14.588], [-1.937, 6.634, -14.573], [3.347, 5.992, -14.389], [-1.231, 9.294, -14.318], [0.354, 4.917, -14.373], [-4.224, 8.209, -14.266], [-2.673, 3.913, -14.253], [-7.176, 7.08, -14.173], [-0.092, 1.302, -12.409], [-5.188, 6.495, -12.378], [-3.338, 10.091, -12.357], [0.508, 8.798, -12.363], [-1.362, 5.196, -12.272], [-6.403, 9.811, -12.051], [-2.326, 7.621, -11.905], [1.643, 6.323, -11.905], [-6.703, 8.204, -9.324], [-2.251, 1.637, -9.204], [-2.18, 7.875, -9.041], [-4.591, 6.584, -8.588], [0.096, 0.373, -8.52], [0.111, 6.47, -8.34], [-4.521, 4.726, -6.734], [-2.258, 9.592, -6.778], [-4.466, 11.082, -6.739], [2.324, 3.199, -6.84], [0.006, 4.575, -6.6], [-2.308, 3.181, -6.842], [-4.501, 6.213, -4.5], [-2.25, 7.905, -4.5], [-4.501, 12.537, -4.5], [-6.751, 7.905, -4.5], [0.0, 6.213, -4.5], [2.25, 7.905, -4.5], [-4.501, 4.744, -2.25], [-2.25, 9.598, -2.25], [-4.501, 11.068, -2.25], [2.25, 3.273, -2.25], [0.0, 4.744, -2.25], [-2.25, 3.273, -2.25], [-4.501, 6.213, 0.0], [-2.25, 7.905, 0.0], [-4.501, 12.537, 0.0], [-6.751, 7.905, 0.0], [0.0, 6.213, 0.0], [2.25, 7.905, 0.0], [-4.501, 4.744, 2.25], [-2.25, 9.598, 2.25], [-4.501, 11.068, 2.25], [2.25, 3.273, 2.25], [0.0, 4.744, 2.25], [-2.25, 3.273, 2.25], [-4.501, 6.213, 4.5], [-2.25, 7.905, 4.5], [-4.501, 12.537, 4.5], [-6.751, 7.905, 4.5], [0.0, 6.213, 4.5], [2.25, 7.905, 4.5], [-4.587, 4.794, 6.792], [-2.29, 9.642, 6.743], [-4.473, 11.149, 6.816], [2.403, 3.173, 6.875], [0.057, 4.544, 6.54], [-2.33, 3.343, 6.69], [-0.015, 6.536, 8.18], [-0.012, 0.214, 8.958], [-2.357, 1.713, 8.878], [-4.659, 6.055, 9.216], [-2.369, 7.775, 8.971], [-6.666, 8.121, 9.359], [-1.898, 6.597, 11.462], [-0.772, 3.429, 11.443], [2.107, 4.06, 11.46], [-4.412, 11.601, 11.503], [-4.853, 4.626, 11.56], [1.154, 6.625, 11.738], [-2.968, 4.092, 13.515], [-1.48, 9.364, 13.572], [-7.48, 7.19, 13.515], [-4.476, 8.26, 13.67], [3.041, 6.259, 13.671], [-0.006, 5.183, 13.756], [-5.265, 5.748, 13.87], [2.262, 3.514, 13.86], [-3.735, 10.817, 13.91], [0.741, 7.903, 13.968], [-0.665, 2.439, 13.951], [-2.244, 6.776, 14.022], [-6.738, 5.135, 16.058], [-4.491, 3.571, 16.116], [-5.979, 7.754, 16.106], [0.029, 0.382, 16.114], [1.532, 5.646, 16.141], [-5.232, 10.4, 16.106], [-2.993, 8.833, 16.138], [-2.235, 1.997, 16.092], [-3.734, 6.162, 16.108], [-1.472, 4.606, 16.155], [0.785, 3.0, 16.111], [-0.73, 7.269, 16.135], [-4.483, 8.293, 18.467], [0.024, 5.125, 18.468], [-7.478, 7.23, 18.467], [-1.49, 9.364, 18.463], [-2.979, 4.077, 18.467], [3.024, 6.186, 18.462], [-3.737, 10.93, 18.49], [0.772, 7.769, 18.498], [2.272, 3.543, 18.507], [-5.234, 5.659, 18.488], [-2.232, 6.717, 18.503], [-0.723, 2.492, 18.496], [-3.738, 6.192, 20.845], [0.774, 3.018, 20.86], [-6.734, 5.136, 20.867], [-0.729, 7.239, 20.83], [-2.22, 1.955, 20.846], [-5.23, 10.405, 20.863], [-2.985, 8.822, 20.806], [1.528, 5.656, 20.807], [-5.985, 7.767, 20.818], [-4.482, 3.55, 20.794], [-1.477, 4.6, 20.797], [0.022, 0.386, 20.817]]}}], "notes_on_the_results": {"notes": ["in cells 1, 2 and 3 the two interfaces together are rich in the semiconductor's anions, as the search could choose among a face's endings and add atoms; a real contact with fewer to draw on could have another barrier", "at electron barriers under 0.14 eV the Fermi level is inside r²SCAN's own conduction band, whose electrons may hold the barrier up", "the search could add or remove atoms at the chemical potentials given, as if from a reservoir, and the interface energy includes what that gained; had the two crystals been their only source, with pure elements left over or the alloy's proportions shifted, the same cells would give 1.21 J/m², or less if those elements reacted in turn"]}, "run_times": ["structure search with the learned potential PET-MAD, 3 runs (84 to 140 atoms): 465 to 833 s each on 16 vCPUs (AMD EPYC).", "r²SCAN relaxation in our DFT code, 3 runs (84 to 140 atoms): 276 to 1,058 s each on 16 vCPUs (AMD EPYC).", "r²SCAN single point in our DFT code (133 atoms): 993 s on 16 vCPUs (AMD EPYC).", "r²SCAN single point in our DFT code, 2 runs (84 to 140 atoms): 171 to 343 s each on 16 vCPUs (AMD EPYC)."]}